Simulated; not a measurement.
{"formula": "MnNi2PdPt", "space_group": "P2_1/m", "property": "orbital make-up of the electronic states", "method": {"name": "r²SCAN, with Löwdin's projections of the states", "program": "our DFT code", "known_error": "In our tests on 61 crystals, our DFT code and VASP agreed within 0.05 eV on a centre and 1 point on a share nine times in ten, but another choice of orbitals often changes a share by 10 to 60% of itself, and typically moves a centre by 0.1 eV, or by 0.3 for an early metal's d and 0.7 for a metal's p."}, "notes": ["Our DFT code projects the states on free atoms' orbitals, made orthogonal by Löwdin's method, and our own script averages over energy, so counts and shares are approximate.", "A shell's centre is the mean energy of the middle 80% of its filled states, over all its element's atoms, and its marks are the means around their 10% and 90% points. Its count includes its share of the bonds, so a formally empty shell has one too.", "Energies are from the Fermi level, and states are counted down to −12 eV. A shell may have gaps between its marks, so its centre is a mean and needn't be a level. Weight in a distant band can pull a mark far out, and the centre too.", "Densities of states are of both spins, and are converged to about 5%, except beside narrow peaks and in dips. Those at the Fermi level are averaged over about 0.1 eV, so beside a steep edge they take in its tail.", "The rest of the states lies in shells that aren't named, such as most elements' outer s, or in no orbital, as between the atoms. Most metals' empty p shells aren't projected on, so their neighbours' counts and shares take in part of that weight.", "These states are calculated without spin–orbit coupling, which would split Pt 5d.", "The remaining notes are on the crystal's structure and ground state.", "r²SCAN can give a metal moments that are too large, or that the real one lacks, and can choose the wrong order."], "values": {"filled_shells": {"Mn 3d": {"electrons_per_atom": 5.5, "centre_eV": -2.76, "lower_mark_eV": -4.9, "upper_mark_eV": -0.9}, "Ni 3d": {"electrons_per_atom": 8.8, "centre_eV": -1.96, "lower_mark_eV": -4.1, "upper_mark_eV": -0.6}, "Pd 4d": {"electrons_per_atom": 9.3, "centre_eV": -3.16, "lower_mark_eV": -5.2, "upper_mark_eV": -1.0}, "Pt 5d": {"electrons_per_atom": 9.1, "centre_eV": -3.54, "lower_mark_eV": -5.4, "upper_mark_eV": -0.9}}, "states_at_the_fermi_level_per_eV_per_atom": 0.73, "mean_states_per_eV_per_atom_in_ranges_from_the_fermi_level": {"−1.5 to 0 eV": 1.65, "−0.3 to 0 eV": 0.83, "0 to 0.3 eV": 0.78, "0 to 1.5 eV": 0.52}, "shares_at_the_fermi_level_percent": {"Ni 3d": 57, "Pt 5d": 13, "Pd 4d": 10, "Mn 3d": 6, "the rest": 13}, "states_at_the_fermi_level_per_eV_per_atom_of_its_element": {"Mn 3d": 0.21, "Ni 3d": 1.04, "Pd 4d": 0.37, "Pt 5d": 0.49}}, "structure": {"cell": {"a": 5.871, "b": 3.785, "c": 5.939, "beta": 90.08}, "sites": [["Mn", "2e", 0.0612, 0.25, 0.3283], ["Ni", "2e", 0.4566, 0.25, 0.1399], ["Ni", "2e", 0.8366, 0.25, 0.9536], ["Pd", "2e", 0.6567, 0.25, 0.5574], ["Pt", "2e", 0.2373, 0.25, 0.7652]], "relaxed_in": "r²SCAN", "starting_structure": "a calculated one from the Alexandria database"}, "ground_state": {"method": "r²SCAN", "program": "our DFT code", "energy_above_hull_meV_per_atom": 98, "magnetic_order": "ferromagnetic"}, "notes_on_the_results": {"notes": ["Within 1.5 eV of the Fermi level the density of states, per eV and atom and averaged over about 0.1 eV, is highest (2.26) at −1.25 eV. Within 1.5 eV of the Fermi level it is lowest (0.36) at +0.95 eV."]}, "run_times": {"this_property": ["Our DFT code, r²SCAN single point with density of states (10 atoms, 324 k-points, 2,057-point k-mesh for the density of states, spin-polarised): 2.2 min on 16 vCPUs (Intel Xeon)."]}}